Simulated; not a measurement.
{"formula": "Zr4NiCu", "space_group": "P4/mcc", "property": "relaxed structure and formation energy", "method": {"name": "r²SCAN", "program": "dft", "known_error": "On alloys and other crystals with few anions or none in our tests, it missed measured formation enthalpies by 0.05 eV per atom and volumes by 1.5% on average. Its competing phases and elements may have used any of our builds. Put on one zero, their energies agreed within 0.13 meV per atom in nine of ten, but about one magnetic run in fifty ended in another state."}, "notes": ["A learned potential took the relaxation's first steps, and DFT finished it. No distortion of lower symmetry was looked for, except any that an order of spins or orbitals brings, so the crystal may be unstable against one.", "The hull is built from a list of measured and predicted phases of these elements, in the same method. Most of those were relaxed by a learned potential and then loosely by DFT, which in a few left the potential's cell as it was.", "In our tests the cohesive energies of 22 transition metals missed by 0.4 eV per atom on average, and a compound carries its elements' errors in proportion.", "The states at the Fermi level are averaged over about 0.1 eV.", "The formation energy is relative to ω-Zr (lower in r²SCAN than its usual form), ferromagnetic fcc Ni and fcc Cu."], "values": {"formation_energy_eV_per_atom": -0.21, "energy_above_hull_meV_per_atom": 6, "cohesive_energy_eV_per_atom": 5.43, "band_gap_eV": 0.0, "states_at_fermi_level_per_eV_per_atom": 0.91, "unenhanced_sommerfeld_coefficient_mJ_per_K2_per_mol_of_atoms": 2.15, "density_g_per_cm3": 7.22, "volume_Å3_per_atom": 18.67, "magnetic_order": "none", "dimensions_of_bonding": 3, "is_polar": false, "nearest_neighbours_Å": {"Cu–Cu": 2.59, "Ni–Ni": 2.59, "Zr–Ni": 2.75}, "neighbours": {"Zr": "2 Ni at 2.75 Å, 2 Cu at 2.82 Å and 11 Zr at 3.00 to 3.54 Å", "Ni": "2 Ni at 2.59 Å and 8 Zr at 2.75 Å", "Cu": "2 Cu at 2.59 Å and 8 Zr at 2.82 Å"}, "lowest_mixture_of_other_formulas": [{"formula": "Zr2Cu", "space_group": "I4/mmm", "share_of_atoms": 0.5, "formation_energy_eV_per_atom": -0.128, "structure_is_from": "the Materials Project"}, {"formula": "Zr2Ni", "space_group": "I4/mcm", "share_of_atoms": 0.5, "formation_energy_eV_per_atom": -0.305, "structure_is_from": "the Materials Project"}], "energy_above_that_mixture_meV_per_atom": 6}, "structure": {"cell": {"a": 6.572, "c": 5.188}, "sites": [["Zr", "8m", 0.1567, 0.3344, 0], ["Ni", "2a", 0, 0, 0.25], ["Cu", "2c", 0.5, 0.5, 0.25]], "relaxed_in": "r²SCAN", "before_relaxation": {"source": "a calculated one from the Alexandria database", "space_group": "P4/mcc", "cell": {"a": 6.621, "c": 5.179}, "sites": [["Zr", "8m", 0.1556, 0.3348, 0], ["Ni", "2a", 0, 0, 0.25], ["Cu", "2c", 0.5, 0.5, 0.25]]}}, "notes_on_the_results": {"notes": ["Another structure of this formula, one from the Materials Project in space group I422, lies 8 meV per atom above the crystal.", "The relaxed crystal is itself among the listed phases, one from Alexandria.", "No lower state came from starting with parallel or opposed spins."]}, "run_times": {"relaxation_and_ground_state": ["The learned potential PET-OMat, first guess at the structure, which DFT may not use (12 atoms): 7 s on 4 vCPUs (AMD EPYC).", "r²SCAN single point, 14 runs (12 atoms): from 17 s (48 k-points, spin-polarised) to 56 s (144 k-points, spin-polarised, light settings) on 4 vCPUs (Intel Xeon), summing to 8.2 min.", "r²SCAN single point, 4 runs (spin-polarised, light settings): from 14 s (24 atoms, 72 k-points) to 32 s (12 atoms, 144 k-points) on 16 vCPUs (Intel Xeon), summing to 81 s.", "r²SCAN relaxation (12 atoms, 160 k-points, 5 steps): 17 s on 16 vCPUs (Intel Xeon).", "r²SCAN single point with band energies (12 atoms, 180 k-points, bands at 118 k-points): 12 s on 16 vCPUs (Intel Xeon).", "Together these used 62 vCPU-minutes."]}}